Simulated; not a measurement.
{"formula": "V2O3", "space_group": "R-3c", "property": "sound speeds, the Debye temperature, and rough estimates of the thermal conductivity", "method": {"name": "Christoffel's equation for sound, starting from the crystal as relaxed in vdW-DF2", "program": "VASP 6.6.1", "run_in": "vdW-DF2", "by_quantity": ["Debye temperature, longitudinal speed of sound, transverse speed of sound: vdW-DF2, from the elastic constants"], "in_general": "The elastic constants, from strained cells in the ground state's own method, give the speeds and the Debye temperature. Cahill's model gives the conductivity of a glass, and Slack's formula a rough one for the crystal, with no scattering calculated and the anharmonicity guessed from Poisson's ratio. In our test on 51 measured crystals, with r²SCAN's elastic constants, Slack's was typically off by a factor of 2.6, either way. The ground state's own program gives the stresses. Our own scripts fit the elastic constants to them, and apply the published formulas.", "caveats": ["The ground state's runs didn't search the filling of the open d or f shell, so a state of lower energy, perhaps with a gap, may have been missed."]}, "values": {"longitudinal_sound_speed_of_a_polycrystal_in_km/s": 8.06, "shear_sound_speed_of_a_polycrystal_in_km/s": 4.33, "Debye_mean_of_the_sound_speeds_in_km/s": 4.81, "highest_sound_speed_in_any_direction_in_km/s": 8.51, "lowest_sound_speed_in_any_direction_in_km/s": 3.96, "acoustic_impedance_of_a_polycrystal_in_MRayl": 38.2, "Debye_temperature_from_the_elastic_constants_in_K": 654, "least_lattice_thermal_conductivity_at_300_K_by_Cahill's_model_in_W/(m_K)": 1.44, "lattice_thermal_conductivity_at_300_K_by_Slack's_formula_in_W/(m_K)": null}, "structure": {"cell": {"a": 5.027, "c": 14.406}, "sites": [["V", "12c", 0, 0, 0.1544], ["O", "18e", 0.3168, 0, 0.25]], "relaxed_in": "vdW-DF2", "starting_structure": "a measured one from the Crystallography Open Database"}, "notes_on_the_results": {"notes": ["Sound, from the elastic constants by VASP's vdW-DF2: in a polycrystal 8.06 km/s lengthwise and 4.33 in shear, from a bulk modulus of 190 GPa, a shear modulus of 88.7 GPa and a density of 4.74 g/cm³. Its acoustic impedance is 38.2 MRayl.", "The three waves' speeds in km/s are 7.76, 4.90 and 4.01 along a; 8.07, 4.81 and 4.81 along c. Over all directions they range from 3.96 to 8.51.", "Debye temperature: 654 K, from a mean speed of 4.81 km/s, which is over the single crystal's directions and weights the slowest waves most.", "Cahill's model gives 1.44 W/(m K) at 300 K for the conductivity that its lattice would have as a glass, which is roughly the least that it could have.", "In vdW-DF2 it is a metal, whose electrons carry and scatter heat, so Slack's estimate is left out."]}, "run_times": {"this_calculation": ["The learned potential PET-OMat, finite-difference Hessian to precondition DFT's relaxation, 9 runs (20 atoms): 11 to 12 s each on 4 vCPUs (AMD EPYC), summing to 1.7 min.", "VASP, vdW-DF2 relaxation in a fixed cell for the elastic constants, 9 runs (20 atoms, 770 k-points, spin-polarised): from 70 min (2 steps) to 7.0 h (6 steps) on 32 vCPUs (AMD EPYC), summing to 30 h.", "Together these used 960 vCPU-hours."]}}